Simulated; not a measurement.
{"formula": "Y3Mg2Pd2", "space_group": "Cmmm", "property": "orbital make-up of the electronic states", "method": {"name": "r²SCAN, with Löwdin's projections of the states", "program": "our DFT code", "known_error": "In our tests on 61 crystals, our DFT code and VASP agreed within 0.05 eV on a centre and 1 point on a share nine times in ten, but another choice of orbitals often changes a share by 10 to 60% of itself, and typically moves a centre by 0.1 eV, or by 0.3 for an early metal's d and 0.7 for a metal's p."}, "notes": ["Our DFT code projects the states on free atoms' orbitals, made orthogonal by Löwdin's method, and our own script averages over energy, so counts and shares are approximate.", "A shell's centre is the mean energy of the middle 80% of its filled states, over all its element's atoms, and its marks are the means around their 10% and 90% points. Its count includes its share of the bonds, so a formally empty shell has one too.", "Energies are from the Fermi level, and states are counted down to −12 eV, or −17 for Y 4d. A shell may have gaps between its marks, so its centre is a mean and needn't be a level. Weight in a distant band can pull a mark far out, and the centre too.", "Densities of states are of both spins, and are converged to about 5%, except beside narrow peaks and in dips. Those at the Fermi level are averaged over about 0.1 eV, so beside a steep edge they take in its tail.", "The rest of the states lies in shells that aren't named, such as most elements' outer s, or in no orbital, as between the atoms. Most metals' empty p shells aren't projected on, so their neighbours' counts and shares take in part of that weight.", "The d shell of Y is wide enough to take in part of the neighbours' states, so its weight in the filled states and at the Fermi level can be too high."], "caution": "The crystal's structure or ground state is in some doubt; see the notes after the results.", "values": {"filled_shells": {"Y 4d": {"electrons_per_atom": 2.2, "centre_eV": -1.62, "lower_mark_eV": -4.1, "upper_mark_eV": -0.2}, "Pd 4d": {"electrons_per_atom": 9.4, "centre_eV": -3.42, "lower_mark_eV": -4.4, "upper_mark_eV": -2.3}}, "states_at_the_fermi_level_per_eV_per_atom": 0.58, "mean_states_per_eV_per_atom_in_ranges_from_the_fermi_level": {"−1.5 to 0 eV": 0.58, "−0.3 to 0 eV": 0.78, "0 to 0.3 eV": 0.56, "0 to 1.5 eV": 0.71}, "shares_at_the_fermi_level_percent": {"Y 4d": 66, "Pd 4d": 5, "the rest": 29}, "states_at_the_fermi_level_per_eV_per_atom_of_its_element": {"Y 4d": 0.9, "Pd 4d": 0.1}}, "structure": {"cell": {"a": 4.166, "b": 22.255, "c": 3.692}, "sites": [["Y", "2a", 0, 0, 0], ["Y", "4i", 0, 0.1747, 0], ["Mg", "4j", 0, 0.4159, 0.5], ["Pd", "4j", 0, 0.29, 0.5]], "relaxed_in": "r²SCAN", "starting_structure": "a calculated one from the Alexandria database"}, "ground_state": {"method": "r²SCAN", "program": "our DFT code", "energy_above_hull_meV_per_atom": 60, "magnetic_order": "ferromagnetic", "kind_of_order_is_decided_in_this_method": false}, "notes_on_the_results": {"notes": ["Within 1.5 eV of the Fermi level the density of states, per eV and atom and averaged over about 0.1 eV, is highest (0.87) at −0.25 eV. Within 1.5 eV of the Fermi level it is lowest (0.40) at −1.30 eV.", "The remaining notes are on the crystal's structure and ground state.", "The magnetic order is undecided, since a rougher run with opposed spins, which are slight within the atomic spheres, ended near or below parallel spins and wasn't followed up. DFT often gives a metal weak moments that the real one lacks, so this one's may not be real."]}, "run_times": {"this_property": ["Our DFT code, r²SCAN single point with density of states (7 atoms, 810 k-points, 4,608-point k-mesh for the density of states, spin-polarised): 98 s on 16 vCPUs (AMD EPYC)."]}}